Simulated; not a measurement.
{"material": "Ce(001) on KMgF₃(110) (cubic perovskite structure)", "family": "metal films on oxides and halides", "design": {"metal": "Ce(001)", "substrate": "KMgF3(110)"}, "interface": "Ce(001) on KMgF₃(110) (cubic perovskite structure)", "metal_structure": "fcc", "model": "A clean film on a clean face, at 0 K. It is strained to a common cell with at least six of its atoms to a layer, and never to a smaller one or a multiple of that, even where the two lattices match, so it usually meets the face at many different sites. The work of adhesion is the work to part them, or twice the metal's surface energy if that is less. The contact angle follows from it by the Young–Dupré equation.", "method": "r²SCAN+rVV10 with PAW at 450 eV, in the DFT code. The learned potential PET-MAD searched for the face's reconstruction and the film's placing, and DFT relaxed the lowest that it found, with the ceramic's lower half held and the film's outer layers rigid. There is no dipole correction. Each material's crystal and surface energy, and an insulator's band edges, were calculated once beforehand, and aren't among this design's timed runs.", "check_against_measurements": {"summary": "The work of adhesion was compared with published wetting, mostly read at second hand (Harding 1970, Ogino 1973, Li 1992, Gladkikh 2015, and others). Nearly all is of liquid drops, whose works were divided by 0.78, the median ratio of the liquids' measured tensions to the calculated surface energies. On 46 pairs, changes were 0.73 J/m² off, against 0.84 for predicting none, but changes of substrate alone were no better than predicting none, and Fe, Co and Ni on silica came out about 1 J/m² too low. So the least change is supported only for a change of metal. A single contact angle, fitted to all pairs, does better, at 0.60. Pairs that reacted in the laboratory were left out, though some are allowed here, such as Ti on MgO. The angle was not scored, and the height and the barrier are unchecked. Three pairs that were found later, on Y₂O₃ and BaTiO₃, were missed by 0.4 to 0.6 J/m², and leave those figures nearly as they are. Only 16 of the listed crystals were compared, so the rest are unchecked, as are films of Sb, Bi and compounds.", "properties": {"work of adhesion": {"bar": "missed, with an error in a change of 0.73 J/m² where at most 0.45 was allowed, and 73% of signs right where 80% were needed", "least_change_taken_as_resolved": "0.8 J/m²"}}, "failed": {"a work of adhesion's change between two substrates": "an error in a change of 0.68 J/m², against a bar of 0.45 and 0.60 for predicting no change"}}, "warnings": ["This face is polar, so half of its outermost plane was moved to the slab's other side. A real one may be compensated otherwise."], "caution": "Some of these results are doubtful; see the notes after them.", "work_of_adhesion_J_per_m2": 0.87, "work_to_part_J_per_m2": 0.87, "work_to_part_before_sides_relax_J_per_m2": 1.31, "work_to_part_by_PET_MAD_J_per_m2": 0.94, "given_back_as_sides_relax_J_per_m2": {"film": 0.16, "ceramic": 0.29}, "contact_angle_degrees": 114, "metal_surface_energy_J_per_m2": 1.46, "ceramic_surface_energy_mean_of_both_faces_J_per_m2": 0.98, "first_layer_above_highest_ceramic_atom_angstrom": 1.79, "first_layer_to_nearest_ceramic_atom": {"Ce–F": {"least_angstrom": 2.46, "mean_angstrom": 2.68, "film_atoms": 6, "film_atoms_near_the_least": 4, "near_means_within_angstrom": 0.35}, "Ce–K": {"least_angstrom": 3.8, "mean_angstrom": 3.91, "film_atoms": 6, "film_atoms_near_the_least": 6, "near_means_within_angstrom": 0.35}, "Ce–Mg": {"least_angstrom": 3.38, "mean_angstrom": 3.78, "film_atoms": 6, "film_atoms_near_the_least": 3, "near_means_within_angstrom": 0.35}}, "in_the_top_angstrom_of_a_cell_of_the_bare_face": "1 F and 1 K", "area_angstrom2": 66.6, "film_principal_strains": [0.0502, -0.0099], "angle_as_laid_between_film_shortest_in_plane_bond_and_face_shortest_repeat_degrees": 35.3, "k_mesh": [4, 3, 1], "electron_barrier_with_HSE06_edges_eV": 2.03, "ceramic_HSE06_gap_on_its_mesh_eV": 9.72, "barrier_range_over_the_middle_atoms_eV": 0.24, "barrier_definition": "The bulk's HSE06 conduction edge, lined up on the electrostatic potential at the slab's middle atoms, less the slab's r²SCAN+rVV10 Fermi level. The range is the span of those atoms' line-ups. That span is between single sites of a thin, relaxed slab, and isn't the mean's error. In 173 test designs the innermost atoms alone moved the mean by at most about 0.25 eV.", "bulk_HSE06_and_r2SCAN_edges_seconds_on_16_CPUs": 21, "crystals": ["KMgF₃ is indexed in Pm-3m, with a = 3.962 Å, as DFT relaxed it. It started from the Crystallography Open Database's entry 9006966, which PET-MAD relaxed first."], "structure_relaxed_by_PET_MAD": {"cell_angstrom": [[-5.603, 3.962, 0.0], [-5.603, -7.924, 0.0], [0.0, 0.0, 27.83]], "elements": ["F", "F", "F", "K", "K", "K", "Mg", "Mg", "Mg", "F", "F", "F", "F", "F", "F", "F", "F", "F", "K", "K", "K", "Mg", "Mg", "Mg", "F", "F", "F", "F", "F", "F", "F", "F", "F", "K", "K", "K", "Mg", "Mg", "Mg", "F", "F", "F", "F", "F", "F", "Ce", "Ce", "Ce", "Ce", "Ce", "Ce", "Ce", "Ce", "Ce", "Ce", "Ce", "Ce", "Ce", "Ce", "Ce", "Ce", "Ce", "Ce", "Ce", "Ce", "Ce", "Ce", "Ce", "Ce"], "positions_angstrom": [[-6.983, -1.983, 5.5], [-6.983, -5.945, 5.5], [-6.983, 1.979, 5.5], [-5.723, -3.965, 6.448], [-0.12, -0.002, 6.448], [-5.723, -0.002, 6.448], [-8.352, -1.982, 6.76], [-8.352, -5.945, 6.76], [-2.749, -1.982, 6.76], [-8.596, -3.963, 6.668], [-2.992, -0.001, 6.668], [-2.992, -3.963, 6.668], [-7.162, -1.981, 8.272], [-7.162, -5.944, 8.272], [-1.559, -1.981, 8.272], [-4.391, -5.944, 7.838], [-4.391, 1.98, 7.838], [-4.391, -1.982, 7.838], [-8.405, -3.962, 9.455], [-2.802, -0.0, 9.455], [-2.802, -3.962, 9.455], [-5.603, -1.981, 9.455], [-5.603, -5.943, 9.455], [-5.603, 1.981, 9.455], [-5.603, -3.962, 9.455], [0.0, 0.0, 9.455], [-5.603, 0.0, 9.455], [-9.741, -1.994, 10.83], [-4.136, 1.973, 10.838], [-4.141, -1.967, 10.83], [-6.916, -1.98, 11.046], [-6.914, -5.943, 11.041], [-6.909, 1.976, 11.006], [-5.569, -3.939, 12.224], [-11.126, -3.959, 12.173], [-5.535, 0.004, 12.193], [-8.403, -1.978, 12.345], [-2.789, 1.976, 12.327], [-2.775, -2.008, 12.293], [-8.407, -3.961, 12.398], [-2.794, -0.01, 12.393], [-8.447, -0.007, 12.328], [-4.237, -1.995, 13.65], [-4.338, -5.885, 13.597], [-4.248, 2.019, 13.649], [-14.336, -7.862, 15.275], [-13.809, -4.26, 15.152], [-16.949, -9.992, 15.59], [-17.146, -5.604, 15.642], [-17.197, -1.907, 15.47], [-19.679, -8.097, 15.334], [-17.065, -7.527, 17.553], [-15.057, -4.91, 17.457], [-12.987, -2.469, 17.661], [-14.339, -9.463, 17.518], [-12.43, -6.934, 17.785], [-10.146, -4.467, 17.492], [-14.708, -7.394, 20.019], [-12.84, -4.753, 20.019], [-16.576, -10.036, 20.019], [-17.51, -5.413, 20.019], [-15.642, -2.772, 20.019], [-19.378, -8.054, 20.019], [-17.043, -7.724, 22.33], [-15.175, -5.083, 22.33], [-13.307, -2.441, 22.33], [-14.241, -9.705, 22.33], [-12.374, -7.064, 22.33], [-10.506, -4.422, 22.33]]}, "structure_relaxed_by_DFT": {"cell_angstrom": [[-5.603, 3.962, 0.0], [-5.603, -7.924, 0.0], [0.0, 0.0, 27.83]], "elements": ["F", "F", "F", "K", "K", "K", "Mg", "Mg", "Mg", "F", "F", "F", "F", "F", "F", "F", "F", "F", "K", "K", "K", "Mg", "Mg", "Mg", "F", "F", "F", "F", "F", "F", "F", "F", "F", "K", "K", "K", "Mg", "Mg", "Mg", "F", "F", "F", "F", "F", "F", "Ce", "Ce", "Ce", "Ce", "Ce", "Ce", "Ce", "Ce", "Ce", "Ce", "Ce", "Ce", "Ce", "Ce", "Ce", "Ce", "Ce", "Ce", "Ce", "Ce", "Ce", "Ce", "Ce", "Ce"], "positions_angstrom": [[-6.983, -1.983, 5.5], [-6.983, -5.945, 5.5], [-6.983, 1.979, 5.5], [-5.723, -3.965, 6.448], [-0.12, -0.002, 6.448], [-5.723, -0.002, 6.448], [-8.352, -1.982, 6.76], [-8.352, -5.945, 6.76], [-2.749, -1.982, 6.76], [-8.596, -3.963, 6.668], [-2.992, -0.001, 6.668], [-2.992, -3.963, 6.668], [-7.162, -1.981, 8.272], [-7.162, -5.944, 8.272], [-1.559, -1.981, 8.272], [-4.391, -5.944, 7.838], [-4.391, 1.98, 7.838], [-4.391, -1.982, 7.838], [-8.405, -3.962, 9.455], [-2.802, 0.0, 9.455], [-2.802, -3.962, 9.455], [-5.603, -1.981, 9.455], [-5.603, -5.943, 9.455], [-5.603, 1.981, 9.455], [-5.603, -3.962, 9.455], [0.0, 0.0, 9.455], [-5.603, 0.0, 9.455], [-9.708, -1.989, 10.744], [-4.106, 1.969, 10.763], [-4.108, -1.965, 10.758], [-6.911, -1.971, 10.976], [-6.924, -5.95, 10.978], [-6.914, 1.988, 10.974], [-5.585, -3.936, 12.187], [-11.124, -3.947, 12.136], [-5.534, 0.0, 12.195], [-8.394, -1.974, 12.297], [-2.793, 1.988, 12.312], [-2.79, -2.006, 12.287], [-8.426, -3.949, 12.261], [-2.842, -0.008, 12.33], [-8.454, -0.006, 12.226], [-4.279, -2.057, 13.587], [-4.357, -5.866, 13.512], [-4.313, 2.091, 13.561], [-14.398, -7.987, 15.267], [-13.621, -4.194, 15.141], [-17.047, -10.06, 15.465], [-17.093, -5.67, 15.626], [-17.182, -1.93, 15.407], [-19.698, -8.042, 15.334], [-17.163, -7.587, 17.601], [-15.236, -4.823, 17.446], [-13.037, -2.579, 17.588], [-14.431, -9.561, 17.48], [-12.385, -7.002, 17.762], [-10.116, -4.586, 17.51], [-14.662, -7.453, 19.847], [-12.795, -4.812, 19.847], [-16.53, -10.095, 19.847], [-17.464, -5.472, 19.847], [-15.596, -2.831, 19.847], [-19.332, -8.114, 19.847], [-16.997, -7.784, 22.157], [-15.129, -5.142, 22.157], [-13.262, -2.501, 22.157], [-14.195, -9.765, 22.157], [-12.328, -7.123, 22.157], [-10.46, -4.482, 22.157]]}, "notes_on_the_results": {"warnings": ["The first layer's atoms have moved sideways against one another by 0.8 Å in rms, so that layer has turned or rearranged under the rest of the film, and the results are for that structure. In PET-MAD this placing takes 0.94 J/m² to part, against a median of 0.92 for all 16."]}, "run_times": ["search of a film's placings with PET-MAD (69 atoms): 85 s on 16 vCPUs (AMD EPYC).", "r²SCAN+rVV10 relaxation of a slab, 3 runs (24 to 69 atoms): 543 to 2,896 s each on 16 vCPUs (AMD EPYC).", "r²SCAN+rVV10 relaxation of a slab, 2 runs (45 atoms): 32 to 152 s each on 16 vCPUs (AMD EPYC).", "r²SCAN+rVV10 levels of a slab (69 atoms): 262 s on 16 vCPUs (AMD EPYC)."]}